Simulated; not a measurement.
{"property": "XPS core-level shifts at a defect", "host": "α-Al₂O₃", "formula": "Al2O3", "space_group": "R-3c", "defect": "F on a site of O next to Y on a site of Al", "symbol": "F_O–Y_Al(-1)", "charge": -1, "series": ["Core-level shifts of F in α-Al₂O₃", "Core-level shifts of Y in α-Al₂O₃", "Core-level shifts of the host's atoms around a guest on a site of O next to Y on a site of Al in α-Al₂O₃"], "method": "Every value is calculated by DFT, and not measured, in the plane-wave PAW program VASP 6.6.1. The cell has 190 sites, on a lattice from r²SCAN in our DFT code, with one mean-value k-point, a cutoff of 410 eV and the PAW files Al_GW, F, O and Y_sv. The start is the lowest state of this charge in an earlier search of many sites, shapes and spins, in r²SCAN and HSE06. Its relaxation is in the meta-GGA r²SCAN, as a closed shell. That state's bonds, charges and core levels are used to choose at most three atoms, within 5.5 Å of the defect. On that structure, r²SCAN, the screened hybrid HSE06 and the GGA PBEsol give each one's binding energy as the difference of two total energies (ΔSCF), without and with a whole core hole. Its electron leaves the cell, the valence electrons relax, and the atoms and the other core electrons are held. The hole has no spin, and there is no spin–orbit coupling. Such an energy holds a constant of the PAW file, so only its shift is given, from a reference in the same supercell. Our own code aligns each cell with the perfect one by its far atoms' core levels, and takes out the potential of a charged defect's images, as Kumagai and Oba's point charges (Phys. Rev. B 89, 195205) in the crystal's calculated static permittivity. Bader charges are from critic2, with the smooth valence density summed in the whole density's basins, so they can differ from all-electron ones. The warm-ups start from neutral atoms' density, which in a charged cell draws a harmless warning from VASP's mixer (BRMIX).", "definitions": "A positive shift is to a higher binding energy. It's that between two peaks of one sample, with one Fermi level, in the limit of few defects. A defect that moves the Fermi level also moves all the peaks together, which isn't counted. A charged defect's own potential is counted, with no screening by free carriers or by a nearby defect of the other sign. The initial-state part is from the Kohn–Sham core level in the ground state, and the screening part is the rest, which is negative where the electrons screen the hole better than at the reference. The final state is the one that an SCF with a closed shell reached, and there are no satellites, widths or intensities. Few atoms lie beside a dilute defect, so a shift doesn't show that its peak could be seen. A small v is a vacancy.", "lab_check": "This method missed its lab check, whose mark was a mean miss of 25%. On 36 shifts of a host's atom with one or two known bonds changed, r²SCAN's mean miss was 0.63 eV, or 56% of the measured shifts' mean size (59% in HSE06 and 52% in PBEsol). Of the 34 that were measured at 0.3 eV or more, it gave 33 the right sign and 1 almost no shift, but it gave the smaller shift of Si–H in silicon the wrong sign. All are lines of O, C, Si, Ge or As, so no metal's line was checked, and none was measured at a lone defect in a bulk crystal. They are of the same bond at a surface, at an interface or in a film, where its strain, screening and charge differ. Our shift was too large in 13 of the 14 where our defect was charged (mostly O–H), and too small in 15 of the 22 where it was neutral. On 6 shifts between two forms of a guest, mostly in heavily doped or implanted samples, r²SCAN's mean miss was 2.55 eV (89%), with every sign right. Most of that miss is from two shifts in SiO₂ between forms of opposite charge, which it made about 2.5 times too large.", "known_error": "In our tests in r²SCAN, a cell about twice as large moved 35 shifts at 16 charged defects by a mean 0.02 eV (1.5% of their mean size) and at most 0.08, and 12 shifts at 6 neutral ones by a mean 0.04 eV (6%) and at most 0.15, at a deep defect in silicon. A cutoff of 600 eV with harder PAW files for the light elements moved 20 shifts by a mean 0.01 eV (0.7%). Like atoms' core levels in the perfect cells differ by up to 0.04 eV, and mostly by under 0.01, so a shift of under 0.1 eV means little. Searching 61 defects again, with three times the random moves, found a lower state at 7 of their 183 stable charges (4%).", "notes": ["In our tests on a few gas molecules, the frozen core of this PAW file for Al put two Al 2p shifts a mean 0.15 eV (12%) off all-electron ΔSCF's in PySCF."], "lines": [{"line": "F 1s", "atom": "F1", "which": "the defect's own F", "neighbours_in_r²SCAN": "1 Al at 1.72 Å and 1 Y at 2.14 Å", "Bader_charge_in_r²SCAN_e": -0.91, "against": "the line of F_O(+1) in the same crystal", "shift_eV": {"r²SCAN": -3.68, "HSE06": -3.62, "PBEsol": -3.47}, "agreement_between_methods": "The three methods agree on the sign. They span 0.21 eV, or 6% of their mean size.", "parts_in_r²SCAN_eV": {"initial_state": -3.58, "screening": -0.1}, "alignment_and_images_included_in_r²SCAN_eV": -0.63, "reference_sites_in_r²SCAN": [{"neighbours": "4 Al at 1.94 to 2.18 Å", "Bader_charge_e": -0.94}]}, {"line": "Y 3d", "atom": "Y2", "which": "the defect's own Y", "neighbours_in_r²SCAN": "6 O at 2.11 to 3.01 Å and 1 F at 2.14 Å", "Bader_charge_in_r²SCAN_e": 2.0, "against": "the line of Y_Al(0) in the same crystal", "shift_eV": {"r²SCAN": -1.25, "HSE06": -1.26, "PBEsol": -1.13}, "agreement_between_methods": "The three methods agree on the sign. They span 0.13 eV, or 11% of their mean size.", "parts_in_r²SCAN_eV": {"initial_state": -0.69, "screening": -0.56}, "alignment_and_images_included_in_r²SCAN_eV": -0.32, "reference_sites_in_r²SCAN": [{"neighbours": "6 O at 2.06 to 2.29 Å", "Bader_charge_e": 2.17}]}, {"line": "Al 2p", "atom": "Al3", "which": "the Al whose bonds the defect changes most, or one of several such, which is on or near a site of its own, 1.7 Å from the nearest part of the defect", "neighbours_in_r²SCAN": "1 F at 1.72 Å and 5 O at 1.85 to 1.97 Å", "Bader_charge_in_r²SCAN_e": 2.5, "against": "the line of Al in the perfect crystal", "shift_eV": {"r²SCAN": -0.38, "HSE06": -0.35, "PBEsol": -0.4}, "agreement_between_methods": "The three methods agree on the sign. They span 0.05 eV, or 13% of their mean size.", "parts_in_r²SCAN_eV": {"initial_state": -0.21, "screening": -0.17}, "alignment_and_images_included_in_r²SCAN_eV": -0.28, "reference_sites_in_r²SCAN": [{"neighbours": "6 O at 1.86 to 1.97 Å", "Bader_charge_e": 2.51}]}], "structure_in_r²SCAN": {"shape": "One F lies between the sites, with 1 Al at 1.72 Å and 1 Y at 2.14 Å. One Y lies 0.37 Å from a 6-fold site of Al, with 6 O at 2.11 to 3.01 Å and 1 F at 2.14 Å. A 4-fold site of O is empty, 1.32 Å from the F and 1.56 Å from the Y. Those two atoms are 2.14 Å apart.", "largest_force_eV_per_Å": 0.03, "triplet_above_the_closed_shell_at_this_structure_and_k_point_eV": 1.62, "nearest_and_most_shifted_atoms": {"columns": "atom, x, y and z (Å from the defect's middle), Bader charge (e), and initial-state shift (eV; Al 2p, F 1s, O 1s and Y 3d) from its own site in the perfect crystal, or for one of the defect's own atoms from its reference", "rows": ["F1 0.189 1.013 0.271 -0.91 -3.58", "Y2 0.315 -1.118 0.123 +2.00 -0.69", "Al3 0.496 1.654 -1.292 +2.50 -0.21", "Al4 -1.919 0.087 -1.638 +1.48 -1.27", "Al5 -2.083 0.111 0.899 +2.39 -0.77", "O6 -0.467 -2.994 -0.441 -1.62 -0.70", "O7 2.361 -1.117 -0.426 -1.62 -0.67", "O8 2.265 1.439 -0.483 -1.67 -0.78", "O9 -1.127 -1.215 1.852 -1.63 -0.60", "O10 -1.324 1.617 1.839 -1.66 -0.59", "O11 1.314 -0.022 1.944 -1.62 -0.94", "O12 -0.342 3.117 -0.454 -1.67 -0.49", "Al13 0.412 1.465 2.576 +2.51 -0.17", "O14 1.133 -2.605 1.836 -1.64 -0.74", "O15 -2.767 1.435 -0.347 -1.70 -0.48", "O16 -1.012 1.527 -2.557 -1.71 -0.31", "O17 -2.872 -1.268 -0.405 -1.70 -0.92"]}, "references": {"F_O(+1)": "One F lies on a 4-fold site of O, with 4 Al at 1.94 to 2.18 Å.", "Y_Al(0)": "One Y lies 0.32 Å from a 6-fold site of Al, with 6 O at 2.06 to 2.29 Å."}, "primitive_cell_Å": ["-4.7596 0.0000 0.0000", "2.3798 -4.1219 0.0000", "-2.3798 1.3740 4.3321"], "supercell_matrix": [[-2, -3, -1], [0, 2, -1], [3, 0, -1]], "nearest_image_Å": 12.7}, "run_times": ["r²SCAN relaxation in VASP, with core levels and a triplet's single point, 3 runs (190 atoms): 535 to 760 s each on 16 vCPUs (AMD EPYC).", "r²SCAN relaxation of the perfect cell in VASP, with core levels and Bader charges (190 atoms): 284 s on 16 vCPUs (AMD EPYC).", "r²SCAN single point in VASP, and its Bader charges in critic2, 4 runs (190 atoms): 213 to 271 s each on 16 vCPUs (AMD EPYC, Intel Xeon).", "r²SCAN single points without a core hole and with each, in VASP, from a semilocal warm-up, 5 runs (190 atoms): 305 to 1,026 s each on 16 vCPUs (AMD EPYC, Intel Xeon).", "HSE06 single point without a core hole, in VASP, from a semilocal warm-up, 4 runs (190 atoms): 828 to 1,253 s each on 16 vCPUs (AMD EPYC, Intel Xeon).", "HSE06 single point with a core hole, in VASP, from a semilocal warm-up, 7 runs (190 atoms): 1,090 to 1,816 s each on 16 vCPUs (AMD EPYC, Intel Xeon).", "PBEsol single points without a core hole and with each, in VASP, from a semilocal warm-up, 5 runs (190 atoms): 177 to 518 s each on 16 vCPUs (AMD EPYC).", "PBEsol single point without a core hole, in VASP, from a semilocal warm-up (190 atoms): 63 s on 16 vCPUs (Intel Xeon)."]}